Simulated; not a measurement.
{"formula": "K2TiP2", "space_group": "Ibam", "property": "orbital make-up of the electronic states", "method": {"name": "r²SCAN+rVV10, with Löwdin's projections of the states", "program": "our DFT code", "known_error": "In our tests on 61 crystals, our DFT code and VASP agreed within 0.05 eV on a centre and 1 point on a share nine times in ten, but another choice of orbitals often changes a share by 10 to 60% of itself, and typically moves a centre by 0.1 eV, or by 0.3 for an early metal's d and 0.7 for a metal's p."}, "notes": ["Our DFT code projects the states on free atoms' orbitals, made orthogonal by Löwdin's method, and our own script averages over energy, so counts and shares are approximate.", "A shell's centre is the mean energy of the middle 80% of its filled states, over all its element's atoms, and its marks are the means around their 10% and 90% points. Its count includes its share of the bonds, so a formally empty shell has one too.", "Energies are from the valence-band top, and states are counted down to −17 eV. A shell may have gaps between its marks, so its centre is a mean and needn't be a level. Weight in a distant band can pull a mark far out, and the centre too.", "The shares of the highest filled and the lowest empty state are means over any states that are degenerate with them. Those within 0.3 eV can differ, since a flatter band nearby can outweigh that state.", "The rest of the states lies in shells that aren't named, such as most elements' outer s, or in no orbital, as between the atoms. Most metals' empty p shells aren't projected on, so their neighbours' counts and shares take in part of that weight."], "caution": "The crystal's structure or ground state is in some doubt; see the notes after the results.", "structure": {"cell": {"a": 7.025, "b": 12.925, "c": 6.33}, "sites": [["K", "8j", 0.1466, 0.3479, 0], ["Ti", "4a", 0, 0, 0.25], ["P", "8j", 0.1807, 0.0969, 0]], "relaxed_in": "r²SCAN+rVV10", "starting_structure": "a calculated one from the Alexandria database"}, "values": {"filled_shells": {"K 3p": {"electrons_per_atom": 6.0, "centre_eV": -14.47, "lower_mark_eV": -14.6, "upper_mark_eV": -14.4}, "Ti 3d": {"electrons_per_atom": 2.7, "centre_eV": -1.93, "lower_mark_eV": null, "upper_mark_eV": -1.2}, "P 3p": {"electrons_per_atom": 4.3, "centre_eV": -1.83, "lower_mark_eV": -2.8, "upper_mark_eV": -1.0}}, "shares_within_0.3_eV_of_the_valence_band_top_percent": {"P 3p": 90, "Ti 3d": 6, "the rest": 3}, "shares_within_0.3_eV_of_the_conduction_band_bottom_percent": {"Ti 3d": 82, "P 3p": 5, "the rest": 13}, "shares_of_the_highest_filled_state_percent": {"P 3p": 98, "the rest": 2}, "shares_of_the_lowest_empty_state_percent": {"Ti 3d": 81, "the rest": 19}}, "ground_state": {"method": "r²SCAN+rVV10", "program": "our DFT code", "energy_above_hull_meV_per_atom": 3, "magnetic_order": "none"}, "notes_on_the_results": {"notes": ["Part of Ti 3d lies far down, among the s bands, which pull its lower mark down to −5.3 eV, so that isn't given as a value.", "The highest energy at which K 3p holds most of the states is −14.34 eV, and the next band begins 4.20 eV above that.", "The remaining notes are on the crystal's structure and ground state.", "At its size, the gap in r²SCAN+rVV10 is typically 20 to 40% too narrow, by our tests, and can be under half the real one."]}, "run_times": {"this_property": ["Our DFT code, r²SCAN+rVV10 single point with density of states (10 atoms, 5×5×5 k-mesh, 10×10×10 k-mesh for the density of states): 45 s on 16 vCPUs (Intel Xeon)."]}}